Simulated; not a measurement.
{"formula": "La2CuNiO6", "space_group": "R-3", "property": "magnetocrystalline anisotropy and orbital moments", "method": {"name": "r²SCAN with spin–orbit coupling, by second variation with a local stand-in for r²SCAN's exchange–correlation kernel in the spins' response", "program": "dft", "known_error": "On 20 ferromagnetic metals in our tests, given their measured structures and orders, it had the measured easy direction for 15 and the anisotropy constant within a factor of two for 10, but another order can reverse its sign."}, "notes": ["The finest k-mesh has 2,744 points, with 73 empty bands and a smearing of 0.1 eV.", "In the calculated order, spins are opposed in all of the Cu–Ni pairs at 3.85 Å and in none of the Cu–Cu pairs at 5.41 Å. The real crystal's pattern can be another.", "The remaining notes are on the crystal's structure and ground state.", "r²SCAN+U can choose the wrong magnetic order, or give one to a crystal that really has none."], "caution": "The crystal's structure or ground state is in some doubt; see the notes after the results.", "structure": {"cell": {"a": 5.492, "c": 13.134}, "sites": [["La", "6c", 0, 0, 0.2504], ["Cu", "3a", 0, 0, 0], ["Ni", "3b", 0, 0, 0.5], ["O", "18f", -0.0078, 0.4422, 0.7511]], "relaxed_in": "r²SCAN+U (U = 3 eV on Cu and 2.4 eV on Ni)", "starting_structure": "a calculated one from the Alexandria database"}, "values": {"anisotropy_constant_MJ_per_m3": null}, "ground_state": {"method": "r²SCAN+U", "program": "dft", "energy_above_hull_meV_per_atom": 23, "magnetic_order": "ferrimagnetic"}, "notes_on_the_results": {"notes": ["None of the figures below is given as a value, since it is an oxide or a halide that comes out as a metal, which is often false and then spoils the anisotropy.", "Spin–orbit coupling is added to the collinear state by second variation. In r²SCAN the spin moments within atomic spheres are Cu 0.72, Ni −0.31, O 0.10 μB. This calculation leaves out the U, so its moments and gap differ from the ground state's. The net spin moment gives μ₀M = 0.10 T. The magnetic atoms are taken to be those of Cu and Ni.", "The easiest direction comes out as [1 0.04 0.03]. Spins along [0.48 1 −0.07] cost 0.0008 meV per magnetic atom more, and along [0.10 0.55 1], the hardest, 0.0041. The barrier between the first two is K = 0.0022 MJ/m³, to within about 0.0013 from the k-points and their smearing. The order has less symmetry than the crystal, and these directions are for one of its domains.", "Orbital moments within atomic spheres, in second variation, with the spins along [1 0.04 0.03] and then along [0.48 1 −0.07], and positive where parallel to the atom's spin: Cu 0.052 and 0.052; Ni 0.009 and 0.009 μB.", "The remaining notes are on the crystal's structure and ground state.", "The crystal comes out as a metal with its U, which suits insulators: a U favours moments, and an order of charges or orbitals that would open a gap can be missed."]}, "run_times": {"this_property": ["r²SCAN single point with force-theorem magnetic anisotropy, 2 runs (10 atoms, 7×7×7 k-mesh, spin-polarised): 61 s and 3.1 min (14×14×14 k-mesh for the non-self-consistent bands) on 16 vCPUs (AMD EPYC).", "pymatgen, Ewald sums of magnetic dipoles: 1 s on 4 vCPUs (AMD EPYC).", "Together these used 67 vCPU-minutes."]}}